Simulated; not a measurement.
{"formula": "Y2Ni2O7", "space_group": "Fd-3m", "property": "effective masses", "method": {"name": "r²SCAN+U without spin–orbit coupling or phonons, as the bare bands' conductivity masses, averaged over each edge's carriers at 300 K", "program": "The DFT code and BoltzTraP2 26.3.1", "known_error": "We have no test on the edges of a gap that may lie between d levels, whose masses depend strongly on the functional and the U."}, "notes": ["The distance to the next band is the least at one k-point, among the states within 0.1 eV of the edge.", "The remaining notes are on the crystal's structure and ground state.", "In a compound of low-spin Fe, Co or Ni without moments, the gap in r²SCAN+U can be too wide as well as too narrow."], "caution": "Some of these results are doubtful; see the notes after them.", "structure": {"origin_choice": 2, "cell": {"a": 9.81}, "sites": [["Y", "16c", 0, 0, 0], ["Ni", "16d", 0.5, 0.5, 0.5], ["O", "8a", 0.125, 0.125, 0.125], ["O", "48f", 0.4216, 0.125, 0.125]], "relaxed_in": "r²SCAN+U (U = 2.4 eV on Ni)", "starting_structure": "a calculated one from the Alexandria database"}, "values": {"electron_mass_mₑ": 1.0, "electron_density_of_states_mass_mₑ": 1.7, "effective_density_of_conduction_states_at_300_K_per_cm3": 5.5e+19, "conduction_bottom_at": "Γ", "distance_to_the_next_conduction_band_eV": 0.0, "hole_mass_mₑ": 1.9, "hole_density_of_states_mass_mₑ": 5.6, "effective_density_of_valence_states_at_300_K_per_cm3": 3.3e+20, "valence_top_at": "X", "distance_to_the_next_valence_band_eV": 0.0}, "ground_state": {"method": "r²SCAN+U", "program": "dft", "energy_above_hull_meV_per_atom": 66, "magnetic_order": "none"}, "notes_on_the_results": {"notes": ["Two bands meet at the conduction bottom.", "Two bands meet at the valence top.", "HSE06 puts the valence top at Γ, so the holes' masses may differ from these.", "The gap of these bands, 0.87 eV, is well under HSE06's with spin–orbit coupling, 1.82, but HSE06 can overstate the gaps of such compounds, so either may be the nearer."]}, "run_times": {"this_property": ["r²SCAN+U single point with band energies, 2 runs (22 atoms, 6×6×6 k-mesh): 14 s (bands at 16 k-points) and 20 s (bands at 11 k-points) on 4 vCPUs (AMD EPYC).", "r²SCAN+U single point with band energies, 4 runs (22 atoms, 6×6×6 k-mesh): from 10 s (bands at 73 k-points) to 30 s (bands at 320 k-points) on 16 vCPUs (AMD EPYC), summing to 79 s.", "BoltzTraP2, band interpolation and Boltzmann transport (22 atoms, 11 bands, 156 irreducible k-points): 8 s on 4 vCPUs (AMD EPYC).", "Together these used 24 vCPU-minutes."]}}